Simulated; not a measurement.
{"formula": "Ni2Ta11Se8", "space_group": "Pnnm", "property": "orbital make-up of the electronic states", "method": {"name": "r²SCAN, with Löwdin's projections of the states", "program": "our DFT code", "known_error": "In our tests on 61 crystals, our DFT code and VASP agreed within 0.05 eV on a centre and 1 point on a share nine times in ten, but another choice of orbitals often changes a share by 10 to 60% of itself, and typically moves a centre by 0.1 eV, or by 0.3 for an early metal's d and 0.7 for a metal's p."}, "notes": ["Our DFT code projects the states on free atoms' orbitals, made orthogonal by Löwdin's method, and our own script averages over energy, so counts and shares are approximate.", "A shell's centre is the mean energy of the middle 80% of its filled states, over all its element's atoms, and its marks are the means around their 10% and 90% points. Its count includes its share of the bonds, so a formally empty shell has one too.", "Energies are from the Fermi level, and states are counted down to −12 eV, or −17 for Ta 5d and Se 4p. A shell may have gaps between its marks, so its centre is a mean and needn't be a level. Weight in a distant band can pull a mark far out, and the centre too.", "Densities of states are of both spins, and are converged to about 5%, except beside narrow peaks and in dips. Those at the Fermi level are averaged over about 0.1 eV, so beside a steep edge they take in its tail.", "The rest of the states lies in shells that aren't named, such as most elements' outer s, or in no orbital, as between the atoms. Most metals' empty p shells aren't projected on, so their neighbours' counts and shares take in part of that weight.", "These states are calculated without spin–orbit coupling, which would split Se 4p and Ta 5d."], "caution": "The crystal's structure or ground state is in some doubt; see the notes after the results.", "structure": {"cell": {"a": 12.049, "b": 19.534, "c": 3.44}, "sites": [["Ni", "4g", 0.0911, 0.1294, 0], ["Ta", "2a", 0, 0, 0], ["Ta", "4g", 0.0555, 0.7589, 0], ["Ta", "4g", 0.3221, 0.5515, 0], ["Ta", "4g", 0.3227, 0.1452, 0], ["Ta", "4g", 0.3474, 0.7123, 0], ["Ta", "4g", 0.4362, 0.3849, 0], ["Se", "4g", 0.1112, 0.5543, 0], ["Se", "4g", 0.2068, 0.9454, 0], ["Se", "4g", 0.2825, 0.2858, 0], ["Se", "4g", 0.4624, 0.8242, 0]], "relaxed_in": "r²SCAN", "starting_structure": "a measured one from the Crystallography Open Database"}, "values": {"filled_shells": {"Ni 3d": {"electrons_per_atom": 8.6, "centre_eV": -2.9, "lower_mark_eV": -3.9, "upper_mark_eV": -0.9}, "Ta 5d": {"electrons_per_atom": 4.1, "centre_eV": -2.67, "lower_mark_eV": -6.4, "upper_mark_eV": -0.5}, "Se 4p": {"electrons_per_atom": 4.3, "centre_eV": -4.3, "lower_mark_eV": -6.6, "upper_mark_eV": -1.8}}, "states_at_the_fermi_level_per_eV_per_atom": 0.66, "mean_states_per_eV_per_atom_in_ranges_from_the_fermi_level": {"−1.5 to 0 eV": 0.69, "−0.3 to 0 eV": 0.7, "0 to 0.3 eV": 0.58, "0 to 1.5 eV": 0.44}, "shares_at_the_fermi_level_percent": {"Ta 5d": 70, "Ni 3d": 15, "Se 4p": 10, "the rest": 5}, "states_at_the_fermi_level_per_eV_per_atom_of_its_element": {"Ni 3d": 1.04, "Ta 5d": 0.88, "Se 4p": 0.17}}, "ground_state": {"method": "r²SCAN", "program": "our DFT code", "energy_above_hull_meV_per_atom": 8, "magnetic_order": "ferromagnetic", "kind_of_order_is_decided_in_this_method": false}, "notes_on_the_results": {"notes": ["Within 1.5 eV of the Fermi level the density of states, per eV and atom and averaged over about 0.1 eV, is highest (0.84) at −1.15 eV. Within 1.5 eV of the Fermi level it is lowest (0.22) at +0.55 eV.", "The remaining notes are on the crystal's structure and ground state.", "The magnetic order is undecided, since the lowest states are too close to rank with confidence. DFT often gives a metal weak moments that the real one lacks, so this one's may not be real."]}, "run_times": {"this_property": ["Our DFT code, r²SCAN single point with density of states (42 atoms, 90 k-points, 456-point k-mesh for the density of states, spin-polarised): 15 min on 16 vCPUs (AMD EPYC)."]}}